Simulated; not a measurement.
{"formula": "Cu2CdGeTeS3", "space_group": "Cm", "property": "point defect", "of": {"defect": "Li on Cd's site"}, "method": {"name": "HSE06 supercell at one k-point, with the atoms held where r²SCAN left them after a search in PBEsol, and corrected for its size", "program": "VASP 6.6.1, with our DFT code for the band gap and the permittivities, and pydefect 0.10.1 for the correction"}, "notes": ["Charges from +1 to −1 were calculated, in a supercell of 48 atoms whose images lie 10.4 Å apart. There, at one mean-value k-point, away from Γ, VASP relaxed eight defect structures with PBEsol, and then, with r²SCAN, the best at each charge that the defect held. A relaxation stops, often at its first step in the second functional, once it is predicted to gain under 4 meV more in the first or 8 meV in the second, and that gain is counted. One that runs out of steps may have up to 50 meV left. The size correction (after Kumagai and Oba) uses a static permittivity of 11.2 to 11.7 by axis, from our DFT code's perturbation theory with r²SCAN. That functional gives this crystal a direct gap of only 0.50 eV, so the permittivity is a rough one, from a coarse k-mesh that avoids the points of high symmetry.", "Only the nearest neighbours are listed, so longer bonds may be left out.", "A shallow level's depth isn't the hybrid's own, since the model takes its mass and permittivity from the study in r²SCAN.", "The remaining notes are on the crystal's structure and ground state.", "r²SCAN puts Cu's and Ag's filled d levels too high, so such a compound's gap is typically 0.6 to 1.1 eV too narrow, and can close."], "caution": "Some of these results are doubtful; see the notes after them.", "structure": {"cell": {"a": 8.033, "b": 7.992, "c": 6.672, "beta": 125.58}, "sites": [["Cu", "4b", 0, 0.2234, 0], ["Cd", "2a", 0.4881, 0, 0.4547], ["Ge", "2a", 0.9656, 0, 0.4669], ["Te", "2a", 0.3575, 0, 0.7596], ["S", "2a", 0.8784, 0, 0.7346], ["S", "4b", 0.3474, 0.2754, 0.2073]], "relaxed_in": "r²SCAN", "starting_structure": "a calculated one from the Open Quantum Materials Database"}, "values": {"host_band_gap_eV": 1.2, "stable_charges": [0, -1], "transition_levels": [{"charges": "0/-1", "above_valence_band_eV": 0.05, "below_conduction_band_eV": 1.15, "kind": "shallow acceptor"}]}, "ground_state": {"method": "r²SCAN", "program": "our DFT code", "energy_above_hull_meV_per_atom": 41, "magnetic_order": "none"}, "notes_on_the_results": {"notes": ["VASP then ran HSE06 on two of the defect's structures and on the perfect cell, with the atoms held. Those are the states that were stable in r²SCAN or might become so, and the hybrid hasn't tested any other charge. The valence-band top is the perfect cell's highest level, moved by r²SCAN's step from its k-point to the true top, and the gap of 1.2 eV is HSE06's by our DFT code. These values leave out spin–orbit coupling, which hardly changes the ground state's gap.", "As the Fermi level rises through the gap, the defect's charge goes from 0 to −1. (0/−1) is shallow: no deeper state of its hole was found, and a hydrogen-like model with a calculated band mass of 0.5 free-electron masses binds it by roughly 0.052 eV. No positive state was found to be stable in the gap.", "Counting from the valence-band top, the study from r²SCAN's energies, in the same gap, has (0/−1) shallow, about 0.052 eV from the valence-band top by a hydrogen-like model.", "At a charge of −1, it has 3 S at 2.45 to 2.51 Å and 1 Te at 2.76 Å, where Cd had 3 S at 2.55 to 2.58 Å and 1 Te at 2.78 Å.", "In HSE06 some of the charge is in a band at a charge of 0, so that state is left out.", "These further numbers aren't settled. A state at a charge of 0 isn't counted, since some of the charge is in a band. If it is counted, then by HSE06's own states, at 0 and −1, (0/−1) lies 0.12 eV above the valence-band top. The energy of so spread a hole depends on the cell. At its one k-point, the perfect crystal's highest filled level lies 0.17 eV below the valence-band top, and the hole gains up to 0.13 eV by exchange with itself."], "on_the_method": {"known_error": "Only two deep acceptors' levels were checked, which were 0.06 and 0.13 eV deeper than measured."}}, "run_times": {"this_property": ["Our DFT code, r²SCAN single point (8 atoms, 60 k-points): 6 s on 4 vCPUs (AMD EPYC).", "Our DFT code, HSE06 single point with band energies (8 atoms, 80 k-points, bands at 1 k-point): 44 s on 16 vCPUs (AMD EPYC).", "Our DFT code, r²SCAN single point with band energies (8 atoms, 5×5×5 k-mesh, bands at 4 k-points): 11 s on 4 vCPUs (AMD EPYC).", "Our DFT code, r²SCAN DFPT permittivity and Born charges with their ground state (8 atoms, 48 k-points): 69 s on 16 vCPUs (AMD EPYC).", "Our DFT code, r²SCAN DFPT Γ-point phonons with their ground state (8 atoms, 48 k-points): 9.9 min on 16 vCPUs (AMD EPYC).", "pydefect, finite-size charge corrections, 8 runs: 1 to 3 s each on 4 vCPUs, summing to 12 s.", "Its runs, timed or not, include those on the perfect crystal, and the semilocal search for the defect's structures."]}}